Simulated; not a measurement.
{"formula": "Cs2PuBr5Cl", "space_group": "Cm", "property": "orbital make-up of the electronic states", "method": {"name": "r²SCAN+U (U = 1 eV on Pu), with Löwdin's projections of the states", "program": "dft", "known_error": "We haven't tested it with a U on an f shell, and without a U another choice of orbitals often changes a share by 10 to 60% of itself, and typically moves a centre by 0.1 eV, or by 0.3 for an early metal's d and 0.7 for a metal's p."}, "notes": ["The DFT code projects the states on free atoms' orbitals, made orthogonal by Löwdin's method, and our own script averages over energy, so counts and shares are approximate.", "A shell's centre is the mean energy of the middle 80% of its filled states, over all its element's atoms, and its marks are the means around their 10% and 90% points. Its count includes its share of the bonds, so a formally empty shell has one too.", "Energies are from the valence-band top, and states are counted down to −12 eV, or −17 for Cs 5p, Pu 6d, Br 4p and Cl 3p. A shell may have gaps between its marks, so its centre is a mean and needn't be a level. Weight in a distant band can pull a mark far out, and the centre too.", "The U lowers the filled states of the shell that it acts on and raises the empty ones, so these figures depend on its size.", "In reality the 5f states of Pu are much changed by spin–orbit coupling and by correlation, which are left out, so their figures are only a rough guide.", "The shares of the highest filled and the lowest empty state are means over any states that are degenerate with them. Those within 0.3 eV can differ, since a flatter band nearby can outweigh that state.", "The rest of the states lies in shells that aren't named, such as most elements' outer s, or in no orbital, as between the atoms. Most metals' empty p shells aren't projected on, so their neighbours' counts and shares take in part of that weight.", "The empty d shell of Cs isn't projected on, so the other atoms' shares take in part of that weight.", "The d shell of Pu is wide enough to take in part of the neighbours' states, so its weight in the filled states can be too high.", "These states are calculated without spin–orbit coupling, which would split Br 4p and Cs 5p.", "The remaining notes are on the crystal's structure and ground state.", "r²SCAN+U can choose the wrong magnetic order, or give one to a crystal that really has none."], "caution": "The crystal's structure or ground state is in some doubt; see the notes after the results.", "values": {"filled_shells": {"Cs 5p": {"electrons_per_atom": 6.0, "centre_eV": -6.63, "lower_mark_eV": -6.7, "upper_mark_eV": -6.6}, "Pu 6d": {"electrons_per_atom": 2.3, "centre_eV": null, "lower_mark_eV": null, "upper_mark_eV": -1.5}, "Pu 5f": {"electrons_per_atom": 4.9, "centre_eV": -1.62, "lower_mark_eV": -2.2, "upper_mark_eV": -0.4}, "Br 4p": {"electrons_per_atom": 5.4, "centre_eV": -1.15, "lower_mark_eV": -2.2, "upper_mark_eV": -0.3}, "Cl 3p": {"electrons_per_atom": 5.4, "centre_eV": -1.77, "lower_mark_eV": -2.6, "upper_mark_eV": -0.7}}, "shares_within_0.3_eV_of_the_valence_band_top_percent": {"Br 4p": 81, "Pu 5f": 14, "Cl 3p": 3, "the rest": 1}, "shares_within_0.3_eV_of_the_conduction_band_bottom_percent": {"Pu 5f": 82, "Br 4p": 14, "Cl 3p": 3, "the rest": 1}, "shares_of_the_highest_filled_state_percent": {"Br 4p": 63, "Pu 5f": 30, "Cl 3p": 5, "the rest": 1}, "shares_of_the_lowest_empty_state_percent": {"Pu 5f": 92, "Br 4p": 6, "Cl 3p": 1, "the rest": 1}}, "structure": {"cell": {"a": 13.516, "b": 7.815, "c": 7.933, "beta": 125.1}, "sites": [["Cs", "2a", 0, 0, 0], ["Cs", "2a", 0.498, 0, 0.4881], ["Pu", "2a", 0.2472, 0, 0.7392], ["Br", "2a", 0.4969, 0, 0.9995], ["Br", "4b", 0.2468, 0.2464, 0.9888], ["Br", "4b", 0.2518, 0.2475, 0.4949], ["Cl", "2a", 0.0133, 0, 0.4918]], "relaxed_in": "r²SCAN+U (U = 1 eV on Pu)", "starting_structure": "a calculated one from the Alexandria database"}, "ground_state": {"method": "r²SCAN+U", "program": "dft", "energy_above_hull_meV_per_atom": 2, "magnetic_order": "antiferromagnetic", "kind_of_order_is_decided_in_this_method": false}, "notes_on_the_results": {"notes": ["Part of Pu 6d lies far down, among the s bands, which pull its lower mark down to −13.5 eV, and can pull its centre too, which comes out at −4.17 eV, so neither is given as a value.", "The highest energy at which Cs 5p holds most of the states is −6.55 eV, and the next band begins 3.55 eV above that.", "The remaining notes are on the crystal's structure and ground state.", "The crystal's relaxation began in space group I4mm with 9 atoms in the primitive cell, and didn't keep that symmetry.", "The ground state's moments on plutonium are the spins alone, without the orbital moments that spin–orbit coupling brings. The real moments on plutonium, and their order, may be quite different, or they may vanish.", "The magnetic order is undecided, since the lowest states are too close to rank with confidence. The spins lie 7.8 Å or more apart and hardly couple, so they would be paramagnetic at all but the lowest temperatures.", "The gap depends on the order: in r²SCAN+U and on the same k-points, another state, with a net moment of 4.0 μB per formula unit, has a gap that is 0.08 eV narrower.", "The electrons with a U may settle in several states, and this is the lowest that a search found in this cell. An order of f orbitals can distort a crystal far more here than it really does."]}, "run_times": {"this_property": ["r²SCAN+U single point with density of states (18 atoms, 48 k-points, 405-point k-mesh for the density of states, spin-polarised): 94 s on 16 vCPUs (AMD EPYC)."]}}